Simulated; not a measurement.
{"material": "amorphous Si₅₆Mg₃₉Ti₅ oxide", "family": "silicate glasses and oxynitrides", "design": {"base": "Si", "second": "Ti", "second_percent": 5, "third": "Mg", "third_percent": 39, "fourth": null, "fourth_percent": 0, "nitrogen": 0}, "nominal_atomic_percent": {"Mg": 14.94, "O": 61.69, "Si": 21.46, "Ti": 1.92}, "method": "One cell of this glass, which learned potentials quenched from the melt and DFT then relaxed. One cell's values scatter about the glass's. Springs kept the hot anions from pairing. So fast a quench leaves more disorder than a real glass has, and the composition may really crystallise or unmix. VASP then calculated the cells in r²SCAN+rVV10 at one k-point, without spin. A cell counts as relaxed if no force is over 0.15 eV/Å. A learned potential proposes how the ions follow a strain or a field, and directions in which it slides are pinned. That can leave one cell's modulus a fifth too high. The moduli are Voigt's averages, an upper bound. Neighbours are counted within 1.32 times the cation's usual distance to its three nearest anions, and their means are over the cations. The mean bond length averages each kind of bond's median. The formation energy is from the elements' crystals and molecules, whose runs had their own cutoff and k-meshes, with no correction. The electrons' responses are plain r²SCAN's. The spectrum is of independent electrons on a finer mesh, with the empty bands raised by HSE06's shift. Tauc's line is fitted where α is 30,000 to 200,000 per cm, and no gap is given where it ends well below the cells' lowest transitions. The index is at 633 nm, from ε∞ in a finite field, with that spectrum's dispersion.", "check_against_measurements": {"summary": "Against measurements on dense films and bulk glasses of oxides and oxynitrides, this method's mean error, and its root-mean-square error in a change, were: density 1% low and 5% (45 cases); Young's modulus 18% low and 21% (29 cases); index 1% high and 3% (34 cases); dielectric constant κ 3% low and 37% (76 cases); Tauc gap 13% low and 23% (31 cases, and 1 with no value). Over amorphous materials of all sorts, they were 1% high and 2% for 50 bond lengths, and 1% high and 13% for 53 coordination numbers. No formation energy or thermal conductivity was compared.", "properties": {"density": {"bar": "met", "least_change_taken_as_resolved": "12%"}, "Young's modulus": {"bar": "missed, with an error in a change of 21% (23% among films), against a bar of 11% and 64% for predicting no change", "least_change_taken_as_resolved": "26%"}, "refractive index": {"bar": "missed, with an error in a change of 4.1% among films, against a bar of 3.5% and 19% for predicting no change", "least_change_taken_as_resolved": "7%"}, "dielectric constant κ": {"bar": "missed, with an error in a change of 37% (45% among films), against a bar of 15% and 90% for predicting no change", "least_change_taken_as_resolved": "57%"}, "Tauc gap": {"bar": "missed, with an error in a change of 23%, against a bar of 9% and 39% for predicting no change", "least_change_taken_as_resolved": "26%"}, "mean bond length": {"bar": "missed, with an error in a change of 2.7% among films, against a bar of 2% and 22% for predicting no change", "least_change_taken_as_resolved": "4%"}, "mean coordination number": {"bar": "missed, with an error in a change of 13% (15% among films), against a bar of 10% and 69% for predicting no change", "least_change_taken_as_resolved": "17%"}}}, "atoms_in_the_cell": {"Mg": 15, "O": 61, "Si": 21, "Ti": 2}, "density_g_per_cm3": 2.774, "youngs_modulus_gpa": 86.574, "mean_coordination": 4.316, "mean_bond_length_angstrom": 1.808, "formation_energy_ev_per_atom": -2.983, "static_dielectric_constant": 7.014, "refractive_index": 1.62, "tauc_gap_ev": 3.847, "bulk_modulus_gpa": 75.328, "shear_modulus_gpa": 33.082, "electronic_dielectric_constant": 2.579, "hse06_gap_between_levels_at_gamma_ev": 4.216, "failures": [], "structure_from_the_learned_potential": {"cubic_cell_side_angstrom": 10.686, "positions_angstrom": {"Mg": [[2.934, 0.493, 5.113], [3.967, 5.046, 6.706], [6.379, 1.218, 9.848], [0.655, 3.296, 9.26], [0.948, 3.193, 3.091], [5.947, 8.765, 2.574], [9.042, 4.421, 0.989], [2.517, 8.755, 2.59], [1.778, 1.466, 0.389], [7.553, 9.083, 5.955], [0.62, 5.179, 6.211], [7.212, 2.432, 2.722], [7.896, 5.028, 6.113], [5.509, 2.518, 6.516], [9.637, 5.877, 9.057]], "O": [[5.454, 1.428, 8.173], [1.808, 3.379, 0.202], [4.311, 3.614, 5.337], [0.306, 3.584, 7.405], [2.402, 5.825, 1.131], [0.873, 3.616, 4.981], [6.164, 8.417, 4.489], [4.662, 0.595, 5.957], [3.082, 7.051, 3.322], [5.829, 5.568, 10.177], [2.355, 9.977, 0.1], [3.69, 1.169, 1.059], [6.636, 7.928, 9.844], [4.191, 9.292, 1.797], [0.9, 8.377, 1.356], [8.47, 4.708, 7.973], [2.778, 4.35, 3.254], [2.739, 1.894, 3.857], [9.034, 1.98, 3.02], [1.318, 1.392, 9.142], [6.456, 5.796, 4.123], [1.744, 1.517, 6.482], [4.584, 3.362, 10.663], [6.944, 6.8, 6.4], [3.193, 10.559, 7.943], [2.277, 5.592, 7.497], [6.689, 6.937, 1.638], [9.537, 5.779, 5.358], [0.569, 10.185, 7.355], [9.859, 1.753, 5.79], [0.014, 9.052, 9.572], [9.006, 8.659, 0.974], [5.025, 4.168, 8.019], [4.809, 5.403, 2.153], [9.249, 0.582, 0.814], [6.326, 1.772, 1.066], [0.167, 7.061, 7.854], [9.454, 3.337, 10.017], [2.578, 9.343, 4.485], [0.132, 4.575, 1.832], [5.047, 10.315, 10.1], [9.601, 8.439, 5.795], [1.05, 6.905, 5.099], [2.474, 8.092, 7.035], [7.09, 10.072, 1.916], [7.676, 0.303, 5.949], [4.369, 6.692, 5.611], [7.364, 4.362, 2.116], [8.284, 8.844, 7.975], [4.926, 2.848, 2.803], [2.165, 7.601, 9.599], [8.431, 1.96, 7.943], [0.725, 1.531, 2.008], [5.832, 9.524, 7.738], [8.434, 6.018, 10.579], [10.203, 10.08, 2.899], [6.914, 3.233, 9.572], [7.363, 2.987, 5.788], [7.59, 10.305, 9.901], [0.551, 5.356, 9.952], [9.899, 7.513, 3.273]], "Si": [[1.842, 7.019, 8.096], [3.969, 10.27, 0.531], [8.302, 1.703, 6.293], [3.268, 5.703, 2.471], [1.215, 4.813, 0.627], [9.95, 0.927, 2.258], [6.368, 5.549, 2.526], [8.384, 3.328, 8.815], [1.721, 0.556, 7.853], [0.492, 2.59, 6.149], [6.956, 6.603, 10.685], [3.707, 3.139, 3.922], [4.775, 0.134, 7.508], [4.852, 2.343, 1.219], [8.159, 10.072, 0.768], [5.938, 6.974, 5.185], [1.321, 8.724, 10.426], [10.11, 8.646, 2.149], [6.949, 9.165, 8.885], [10.109, 7.195, 4.871], [5.523, 4.117, 9.536]], "Ti": [[10.131, 8.846, 7.715], [2.718, 7.736, 5.256]]}}, "structure_relaxed_by_dft": {"cubic_cell_side_angstrom": 10.664, "positions_angstrom": {"Mg": [[2.919, 0.493, 5.092], [3.949, 5.03, 6.698], [6.366, 1.223, 9.828], [0.662, 3.296, 9.245], [0.943, 3.191, 3.075], [5.944, 8.75, 2.571], [9.029, 4.401, 0.999], [2.516, 8.749, 2.589], [1.787, 1.463, 0.383], [7.531, 9.048, 5.949], [0.605, 5.172, 6.203], [7.196, 2.424, 2.734], [7.873, 5.014, 6.112], [5.496, 2.526, 6.512], [9.61, 5.886, 9.039]], "O": [[5.447, 1.424, 8.153], [1.819, 3.38, 0.208], [4.296, 3.609, 5.332], [0.295, 3.574, 7.393], [2.406, 5.836, 1.119], [0.873, 3.621, 4.966], [6.149, 8.393, 4.486], [4.646, 0.602, 5.933], [3.079, 7.046, 3.323], [5.821, 5.559, 10.164], [2.35, 9.964, 0.099], [3.691, 1.163, 1.065], [6.613, 7.923, 9.848], [4.191, 9.261, 1.789], [0.897, 8.357, 1.351], [8.457, 4.7, 7.964], [2.768, 4.346, 3.239], [2.718, 1.892, 3.84], [9.022, 1.986, 3.009], [1.316, 1.394, 9.126], [6.444, 5.77, 4.135], [1.748, 1.525, 6.467], [4.584, 3.343, 10.636], [6.924, 6.786, 6.413], [3.182, 10.535, 7.92], [2.258, 5.57, 7.479], [6.684, 6.924, 1.654], [9.506, 5.761, 5.348], [0.566, 10.171, 7.318], [9.845, 1.743, 5.762], [0.016, 9.036, 9.539], [8.986, 8.635, 0.948], [5.025, 4.155, 7.997], [4.804, 5.391, 2.153], [9.246, 0.582, 0.795], [6.329, 1.767, 1.068], [0.158, 7.052, 7.829], [9.448, 3.322, 10.009], [2.56, 9.329, 4.478], [0.139, 4.577, 1.824], [5.044, 10.301, 10.067], [9.57, 8.422, 5.779], [1.041, 6.898, 5.088], [2.469, 8.073, 7.027], [7.086, 10.058, 1.909], [7.661, 0.287, 5.952], [4.354, 6.669, 5.612], [7.351, 4.344, 2.117], [8.257, 8.799, 7.965], [4.919, 2.837, 2.81], [2.167, 7.585, 9.585], [8.43, 1.95, 7.926], [0.735, 1.523, 2.0], [5.81, 9.495, 7.713], [8.422, 6.0, 10.568], [10.173, 10.057, 2.886], [6.909, 3.222, 9.555], [7.351, 2.976, 5.776], [7.577, 10.295, 9.866], [0.556, 5.357, 9.917], [9.861, 7.49, 3.26]], "Si": [[1.831, 7.001, 8.086], [3.97, 10.247, 0.529], [8.292, 1.692, 6.279], [3.264, 5.702, 2.465], [1.221, 4.82, 0.619], [9.935, 0.927, 2.246], [6.361, 5.532, 2.535], [8.382, 3.316, 8.802], [1.712, 0.558, 7.833], [0.492, 2.589, 6.13], [6.946, 6.596, 0.015], [3.69, 3.137, 3.917], [4.762, 0.133, 7.483], [4.852, 2.336, 1.224], [8.148, 10.056, 0.75], [5.921, 6.953, 5.19], [1.318, 8.709, 10.404], [10.079, 8.62, 2.135], [6.923, 9.146, 8.869], [10.08, 7.176, 4.858], [5.521, 4.109, 9.518]], "Ti": [[10.1, 8.84, 7.69], [2.711, 7.723, 5.249]]}}, "run_times": ["melt and quench on the learned potential PET-MAD-S 1.6 (with VASP's single points, to correct its pressure), 6 runs (99 to 102 atoms): 2,831 to 6,957 s each on 4 vCPUs (AMD EPYC, Intel Xeon).", "r²SCAN+rVV10 relaxation in VASP, 6 runs (99 to 102 atoms): 307 to 803 s each on 16 vCPUs (AMD EPYC).", "r²SCAN response to a field in VASP, 4 runs (99 to 102 atoms): 865 to 1,199 s each on 16 vCPUs (AMD EPYC).", "r²SCAN+rVV10 force constants in VASP, 4 runs (99 to 102 atoms): 607 to 710 s each on 16 vCPUs (AMD EPYC).", "r²SCAN+rVV10 elastic constants in VASP, 6 runs (99 to 102 atoms): 629 to 2,179 s each on 16 vCPUs (AMD EPYC, Intel Xeon).", "HSE06 levels in VASP, 4 runs (99 to 102 atoms): 164 to 192 s each on 16 vCPUs (AMD EPYC, Intel Xeon).", "r²SCAN optical spectrum in VASP, 4 runs (99 to 102 atoms): 364 to 1,126 s each on 16 vCPUs (AMD EPYC, Intel Xeon).", "r²SCAN response to a field in VASP (again, by damped steps, as the Born charges had missed their sum rule) (102 atoms): 2,172 s on 16 vCPUs (AMD EPYC)."]}